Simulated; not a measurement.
{"formula": "CsCaBiO3", "space_group": "P2_1/m", "property": "electric field gradients and quadrupole couplings", "method": {"name": "r²SCAN+rVV10", "program": "dft", "known_error": "In our tests on 74 crystals, 83 quadrupole couplings of various elements lay typically 10% from the measured ones, and within 25% four times in five, though small ones can be far off."}, "notes": ["The gradients are for atoms at rest. Vzz is the tensor's principal value of largest size. A coupling is the size of eQVzz/h, for the isotope's tabulated quadrupole moment Q (Stone, IAEA, INDC(NDS)-0833, 2021, and for Bi arXiv:2503.19488). A site's number counts its element's sites in the structure's order. The gradients are calculated with harder PAW data than usual, which can change the gradients at elements other than Bi by about a tenth.", "Spin–orbit coupling is left out, which can move the gradients at and beside Bi. In our tests it moved some heavy elements' by next to nothing, and Bi's in Bi₂Se₃ by over half.", "The remaining notes are on the crystal's structure and ground state.", "Without spin–orbit coupling, a wide gap in r²SCAN+rVV10 of an oxide of Bi is typically within about 10% of the measured edge of absorption."], "caution": "The crystal's structure or ground state is in some doubt; see the notes after the results.", "values": {"sites": {"Cs": {"Vzz_1e21_V_per_m2": 10.5, "asymmetry": 0.67, "isotope": "133Cs", "quadrupole_coupling_size_MHz": 0.869, "highest_NQR_line_MHz": 0.177}, "Ca": {"Vzz_1e21_V_per_m2": -3.03, "asymmetry": 0.7, "isotope": "43Ca", "quadrupole_coupling_size_MHz": 2.99, "highest_NQR_line_MHz": 0.607}, "Bi": {"Vzz_1e21_V_per_m2": -60.5, "asymmetry": 0.41, "Vzz_axis": "at 37° to its shortest bond (to O)", "isotope": "209Bi", "quadrupole_coupling_size_MHz": 617, "highest_NQR_line_MHz": 101}, "O1": {"Vzz_1e21_V_per_m2": 7.99, "asymmetry": 0.21, "isotope": "17O", "quadrupole_coupling_size_MHz": 4.95, "highest_NQR_line_MHz": 1.47}, "O2": {"Vzz_1e21_V_per_m2": 8.58, "asymmetry": 0.26, "isotope": "17O", "quadrupole_coupling_size_MHz": 5.31, "highest_NQR_line_MHz": 1.57}, "O3": {"Vzz_1e21_V_per_m2": 6.6, "asymmetry": 0.13, "isotope": "17O", "quadrupole_coupling_size_MHz": 4.08, "highest_NQR_line_MHz": 1.22}}}, "structure": {"cell": {"a": 6.195, "b": 4.588, "c": 9.334, "beta": 83.3}, "sites": [["Cs", "2e", 0.1668, 0.25, 0.3279], ["Ca", "2e", 0.7855, 0.25, 0.0104], ["Bi", "2e", 0.3344, 0.25, 0.732], ["O", "2e", 0.154, 0.25, 0.9373], ["O", "2e", 0.6305, 0.25, 0.8067], ["O", "2e", 0.6844, 0.25, 0.2523]], "relaxed_in": "r²SCAN+rVV10", "starting_structure": "a calculated one from the Alexandria database"}, "ground_state": {"method": "r²SCAN+rVV10", "program": "dft", "energy_above_hull_meV_per_atom": 75, "magnetic_order": "none"}, "notes_on_the_results": {"notes": ["By Löwdin's projections, Bi's p orbital along the axis of Vzz holds 0.78 electrons, and the two across it 0.57 each on average. These counts move charge from anions to cations, so they compare only between sites with like neighbours, and to about 0.03 electron. In our tests such counts followed large changes of a gradient, but not always those of about 10%.", "The remaining notes are on the crystal's structure and ground state.", "The crystal's relaxation moved far from the starting structure."]}, "run_times": {"this_property": ["r²SCAN+rVV10 single point with electric field gradients (12 atoms, 150 k-points, 800 eV cutoff): 31 s on 16 vCPUs (Intel Xeon).", "r²SCAN+rVV10 single point (12 atoms, 150 k-points): 12 s on 16 vCPUs (Intel Xeon).", "Together these used 11 vCPU-minutes."]}}